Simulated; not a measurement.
{"formula": "Bi2In4S9", "space_group": "P-3c1", "property": "elastic stiffness", "method": {"name": "r²SCAN, from the stresses under strains of about 1% with the atoms relaxed, at 0 K", "program": "dft", "known_error": "In our tests of r²SCAN on semiconductors and insulators without moments, the bulk modulus was typically 6% from the measured one (167 crystals), and the shear modulus 4%, mostly too high (57)."}, "notes": ["The constants are the independent ones, in Voigt's notation, with x along a and y in the plane of a and b.", "The first three moduli are a polycrystal's, as Hill's means of Reuss's and Voigt's bounds, and they give the sound speeds and the Debye temperature. The hydrostatic bulk modulus is a single crystal's, in the limit of zero pressure. The minimum conductivity is Cahill's estimate of what vibrations alone would carry in the same solid fully disordered, at high temperature, and isn't the crystal's.", "An elastically stable crystal can still have unstable vibrations.", "The values leave out spin–orbit coupling.", "The remaining notes are on the crystal's structure and ground state.", "Without spin–orbit coupling, the gap in r²SCAN of a compound of Pb, Bi or Po can be far wider than the real one, as it is in PbTe and Bi₂Te₃.", "With spin–orbit coupling a gap in r²SCAN is usually too narrow, so it needn't be nearer the real one than the gap without."], "caution": "The crystal's structure or ground state is in some doubt; see the notes after the results.", "structure": {"cell": {"a": 6.765, "c": 18.208}, "sites": [["Bi", "4c", 0, 0, 0.146], ["In", "4d", "1/3", "2/3", 0.0199], ["In", "4d", "1/3", "2/3", 0.3154], ["S", "6f", 0.32, 0, 0.25], ["S", "12g", 0.0343, 0.3829, 0.919]], "relaxed_in": "r²SCAN", "starting_structure": "a calculated one from the Alexandria database"}, "values": {"bulk_modulus_GPa": 76.1, "shear_modulus_GPa": 24.9, "young_modulus_GPa": 67.3, "poisson_ratio": 0.35, "elastically_stable": true, "elastic_constants_GPa": {"C11": 116, "C12": 66.1, "C13": 54.8, "C33": 105, "C44": 23.4, "C14": 0.7}, "density_g_per_cm3": 5.37, "hydrostatic_bulk_modulus_GPa": 75.7, "bulk_modulus_bounds_GPa": [75.7, 76.4], "shear_modulus_bounds_GPa": [24.8, 25.0], "universal_anisotropy_index": 0.06, "bulk_over_shear_modulus": 3.06, "young_moduli_along_x_y_z_GPa": [70.9, 70.9, 71.6], "linear_compressibilities_along_x_y_z_per_TPa": [3.83, 3.83, 5.55], "longitudinal_sound_speed_km_per_s": 4.51, "transverse_sound_speed_km_per_s": 2.15, "mean_sound_speed_km_per_s": 2.42, "debye_temperature_K": 250, "minimum_lattice_thermal_conductivity_W_per_m_K": 0.59}, "ground_state": {"method": "r²SCAN", "program": "dft", "energy_above_hull_meV_per_atom": 54, "magnetic_order": "none"}, "notes_on_the_results": {"notes": ["The remaining notes are on the crystal's structure and ground state.", "Another structure of this formula, a measured one (COD 2107395) in space group P2_1/m, lies 48 meV per atom below the crystal.", "The ground state's band edges weren't searched for again with spin–orbit coupling, so its gap with that may be too wide."]}, "run_times": {"this_property": ["r²SCAN relaxation in a fixed cell for the elastic constants, 5 runs (30 atoms, 36 k-points): from 17 s (3 steps) to 33 s (5 steps) on 16 vCPUs (AMD EPYC), summing to 2.1 min."]}}